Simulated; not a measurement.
{"formula": "Na2LuMoO4(PO4)", "space_group": "Ibca", "property": "point defect", "of": {"defect": "O vacancy", "site": ["O", "16f", 0.2402, 0.009, 0.5684]}, "method": {"name": "HSE06 supercell at one k-point, with the atoms held where r²SCAN left them after a search in PBEsol, and corrected for its size", "program": "VASP 6.6.1, with our DFT code for the band gap and the permittivities, and pydefect 0.10.1 for the correction", "known_error": "Seven anion vacancies' levels were 0.5 eV from measured ones on average."}, "notes": ["Only the nearest neighbours are listed, so longer bonds may be left out.", "In such a compound of Mo, HSE06's gap may be too wide as well as too narrow, and the levels' depths err with it.", "The remaining notes are on the crystal's structure and ground state.", "In a wide-gap oxide of Ti, V, Nb, Ta, Mo or W, the gap in r²SCAN is typically 0 to 15% below the measured edge of absorption, by our tests."], "caution": "Some of these results are doubtful; see the notes after them.", "structure": {"cell": {"a": 6.772, "b": 11.962, "c": 17.936}, "sites": [["Na", "16f", 0.0077, 0.0588, 0.1536], ["Lu", "8d", 0.25, 0.3207, 0], ["Mo", "8e", 0, 0.25, 0.3239], ["P", "8d", 0.25, 0.0676, 0], ["O", "16f", 0.0387, 0.1296, 0.7701], ["O", "16f", 0.0728, 0.1482, 0.0069], ["O", "16f", 0.214, 0.2278, 0.3802], ["O", "16f", 0.2402, 0.009, 0.5684]], "relaxed_in": "r²SCAN", "starting_structure": "a calculated one from the Materials Project"}, "values": {"host_band_gap_eV": 5.71, "stable_charges": [2, 0], "further_charges_may_be_stable": true, "transition_levels": [{"charges": "+2/0", "above_valence_band_eV": 3.7, "below_conduction_band_eV": 2.01}]}, "ground_state": {"method": "r²SCAN", "program": "our DFT code", "energy_above_hull_meV_per_atom": 19, "magnetic_order": "none"}, "notes_on_the_results": {"notes": ["Charges from +2 to 0 were calculated, in a supercell of 104 atoms whose images lie 11.3 Å apart. There, at one mean-value k-point, away from Γ, VASP relaxed eight defect structures with PBEsol, and then, with r²SCAN, the best at each charge that the defect held. A relaxation stops, often at its first step in the second functional, once it is predicted to gain under 4 meV more in the first or 8 meV in the second, and that gain is counted. One that runs out of steps may have up to 50 meV left. The size correction (after Kumagai and Oba) uses a static permittivity of 6 to 26 by axis. Of three sites it is on the one that is lowest at a charge of +2, by 0.62 and 1.65 eV in PBEsol. Its other charges were started only there, and on another site its levels may differ. Of the four sites that O has, only three were calculated.", "VASP then ran HSE06 on four of the defect's structures and on the perfect cell, with the atoms held. Those are the states that were stable in r²SCAN or might become so, and the hybrid hasn't tested any other charge. The valence-band top is the perfect cell's highest level, moved by r²SCAN's step from its k-point to the true top, and the gap of 5.7 eV is HSE06's by our DFT code.", "As the Fermi level rises through the gap, the defect's charge goes from +2 to 0. (+2/0) lies 3.70 eV above the valence-band top and 2.01 eV below the conduction-band bottom. It takes more than one electron at once (negative U), and there the charge +1 lies 0.29 eV higher. No negative state was found to be stable in the gap.", "Counting from the valence-band top, the study from r²SCAN's energies, in the same gap, has (+2/0) at 3.59 eV.", "At a charge of +2, one P atom nearby moves 1.0 Å away from the site, and then has 4 O at 1.49 to 1.61 Å. At a charge of 0, its nearest P (at first 1.53 Å away) moves about 0.15 Å inwards.", "No run was made at a negative charge, since the search stops where PBEsol shows no level of the defect's own for more electrons, so such a state isn't ruled out."]}, "run_times": {"this_property": ["Our DFT code, r²SCAN single point (52 atoms, 16 k-points): 37 s on 4 vCPUs (Intel Xeon).", "Our DFT code, HSE06 single point with band energies (52 atoms, 16 k-points, bands at 2 k-points): 4.6 min on 32 vCPUs (Intel Xeon).", "Our DFT code, r²SCAN single point with band energies (52 atoms, 45 k-points, bands at 4 k-points): 22 s on 16 vCPUs (Intel Xeon).", "Our DFT code, r²SCAN DFPT Γ-point phonons, permittivity and Born charges with their ground state (52 atoms, 16 k-points, further k-points of its own for the field's response): 9.2 min on 16 vCPUs (Intel Xeon).", "pydefect, finite-size charge corrections, 17 runs: 2 to 4 s each on 4 vCPUs, summing to 48 s.", "Its runs, timed or not, include those on the perfect crystal, and the semilocal search for the defect's structures."]}}